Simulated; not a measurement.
{"series": "Scattering at the faces of Al (fcc), with one adsorbed H in the cell", "what_changes": "the face", "about": "These values are gathered from the members' own records, and the series may have further members that aren't given here. A pair of members is compared in the methods that have both. The methods disagree on it if two put it in opposite orders, each by more than any stated margin, and it's otherwise too close to tell if one is within that margin. Signs are counted likewise. A percentage is null where the mean size is within the margin. Agreement between methods doesn't show that they're right.", "quantities": [{"quantity": "the defect's cross-section, in Å²", "methods_and_checks": ["Plane-wave PAW DFT in the DFT code gave the probabilities with which the face reflects each Bloch state at the Fermi level of a half-infinite crystal into each other one. Boltzmann's equation then gave what that costs a current along the face, with the crystal's own band velocities and one mean free path for all states. Nothing is fitted. Structures were relaxed in r²SCAN (with rVV10 under a sheet), in cells about 1 nm wide, but for steps and ordered layers. A learned potential first relaxed any defects and roughness, and annealed or melted any cover that was laid at random, which may have ordered. All methods share those structures. Faces and their endings were chosen by their geometry, and not by their energies. drift_lost is 0 for a face that keeps every electron's velocity along it, and 1 for a diffuse one, and it passes 1 where electrons are turned back. One minus it is the specularity that gives a thick film the same resistivity under Fuchs' boundary condition on this crystal's own Fermi surface. That isn't the one that the free-electron formula would fit, nor the share that keeps its wavevector. The added resistivity times the thickness is for one such face on a film that is much thicker than the mean free path, and doesn't depend on that path. Both are means over the current's directions in the face, unless one is named. A point defect's cross-section is the rise in drift_lost over the flat bare face's, times the area for each defect. The atoms are frozen. Left out are roughness on scales beyond the cell, any conduction by surface states or by a covering layer itself, collisions while an electron lingers at the face, and a thin film's own quantised bands. This method missed its lab check. The main method differed from 14 measured rises in resistivity of thin single-crystal films, of 6 elemental metals, by a factor of 1.8 on average (all too low), with a guessed roughness or cover and the other face diffuse. In the one magnet it was over fourfold too low. It differed from 12 measured effects of covering or roughening a face by a factor of 2.0 on average, and on differences between one metal's covers did hardly better than predicting none. Nearly all of those measurements are from one laboratory. No compound has a firm check. Earlier calculations of scattering at faces missed too. For adsorbates in eight small cells, a cutoff of 570 eV, a thicker slab and a denser self-consistent mesh each moved drift_lost by at most 1.5%, four times the summed k-points by at most 3% (but one bare face's by 7%), and a deeper and finer relaxation by at most 6%. Cells 1.5 times as wide moved it by at most 3% for four rough faces and by +13% for an oxidised one, and raised four lone adsorbates' cross-sections by 0 to 23%. A smearing of 0.2 eV can itself change a face's reflections. Quantum wave packets, in tight-binding models fitted to DFT, were run on wide unrelaxed films 4 to 10 nm thick, with a lifetime of 15 fs. Their rise over the bulk's resistivity was the following multiple of this model's for the same finite film: 1.07 to 1.4 for rough Cu(111) and Cu(100), 1.4 to 1.6 for rough Rh(111), 1.6 to 2.4 for rough Mo(100), 0.8 to 0.9 for flat Cu(111), 1.2 to 1.3 for flat Rh(111), and 1.6 to 1.9 for flat Mo(100). On flat Cu(100) they gave a rise of 2 to 4%, where this model gives under 0.5%."], "members": [{"member": "Al(111)", "note": "It has one in each 111 Å².", "r²SCAN": 3.9, "PBEsol": 3.6, "LAK": 4.0}, {"member": "Al(100)", "note": "It has one in each 128 Å².", "r²SCAN": 12.3, "PBEsol": 11.8, "LAK": 12.8}], "agreement": {"margin": 1.5, "all methods": {"on_each_member's_sign": {"agree": 2, "disagree": 0}, "on_each_pair's_order": {"agree": 1, "disagree": 0}}, "PBEsol against r²SCAN": {"on_each_member's_sign": {"agree": 2, "disagree": 0}, "on_each_pair's_order": {"agree": 1, "disagree": 0}, "mean_difference": -0.4, "mean_absolute_difference_as_percent_of_the_mean_size": 4.9, "mean_absolute_difference_in_changes_between_members_as_percent_of_their_mean_size": 2.4}, "LAK against r²SCAN": {"on_each_member's_sign": {"agree": 2, "disagree": 0}, "on_each_pair's_order": {"agree": 1, "disagree": 0}, "mean_difference": 0.3, "mean_absolute_difference_as_percent_of_the_mean_size": 3.7, "mean_absolute_difference_in_changes_between_members_as_percent_of_their_mean_size": 4.8}}}, {"quantity": "the rise in resistivity times thickness for one defect on each nm², in µΩ cm nm", "methods_and_checks": ["Plane-wave PAW DFT in the DFT code gave the probabilities with which the face reflects each Bloch state at the Fermi level of a half-infinite crystal into each other one. Boltzmann's equation then gave what that costs a current along the face, with the crystal's own band velocities and one mean free path for all states. Nothing is fitted. Structures were relaxed in r²SCAN (with rVV10 under a sheet), in cells about 1 nm wide, but for steps and ordered layers. A learned potential first relaxed any defects and roughness, and annealed or melted any cover that was laid at random, which may have ordered. All methods share those structures. Faces and their endings were chosen by their geometry, and not by their energies. drift_lost is 0 for a face that keeps every electron's velocity along it, and 1 for a diffuse one, and it passes 1 where electrons are turned back. One minus it is the specularity that gives a thick film the same resistivity under Fuchs' boundary condition on this crystal's own Fermi surface. That isn't the one that the free-electron formula would fit, nor the share that keeps its wavevector. The added resistivity times the thickness is for one such face on a film that is much thicker than the mean free path, and doesn't depend on that path. Both are means over the current's directions in the face, unless one is named. A point defect's cross-section is the rise in drift_lost over the flat bare face's, times the area for each defect. The atoms are frozen. Left out are roughness on scales beyond the cell, any conduction by surface states or by a covering layer itself, collisions while an electron lingers at the face, and a thin film's own quantised bands. This method missed its lab check. The main method differed from 14 measured rises in resistivity of thin single-crystal films, of 6 elemental metals, by a factor of 1.8 on average (all too low), with a guessed roughness or cover and the other face diffuse. In the one magnet it was over fourfold too low. It differed from 12 measured effects of covering or roughening a face by a factor of 2.0 on average, and on differences between one metal's covers did hardly better than predicting none. Nearly all of those measurements are from one laboratory. No compound has a firm check. Earlier calculations of scattering at faces missed too. For adsorbates in eight small cells, a cutoff of 570 eV, a thicker slab and a denser self-consistent mesh each moved drift_lost by at most 1.5%, four times the summed k-points by at most 3% (but one bare face's by 7%), and a deeper and finer relaxation by at most 6%. Cells 1.5 times as wide moved it by at most 3% for four rough faces and by +13% for an oxidised one, and raised four lone adsorbates' cross-sections by 0 to 23%. A smearing of 0.2 eV can itself change a face's reflections. Quantum wave packets, in tight-binding models fitted to DFT, were run on wide unrelaxed films 4 to 10 nm thick, with a lifetime of 15 fs. Their rise over the bulk's resistivity was the following multiple of this model's for the same finite film: 1.07 to 1.4 for rough Cu(111) and Cu(100), 1.4 to 1.6 for rough Rh(111), 1.6 to 2.4 for rough Mo(100), 0.8 to 0.9 for flat Cu(111), 1.2 to 1.3 for flat Rh(111), and 1.6 to 1.9 for flat Mo(100). On flat Cu(100) they gave a rise of 2 to 4%, where this model gives under 0.5%."], "members": [{"member": "Al(111)", "note": "It has one in each 111 Å².", "r²SCAN": 0.37, "PBEsol": 0.32, "LAK": 0.39}, {"member": "Al(100)", "note": "It has one in each 128 Å².", "r²SCAN": 1.39, "PBEsol": 1.25, "LAK": 1.49}], "agreement": {"margin": 0.2, "all methods": {"on_each_member's_sign": {"agree": 2, "disagree": 0}, "on_each_pair's_order": {"agree": 1, "disagree": 0}}, "PBEsol against r²SCAN": {"on_each_member's_sign": {"agree": 2, "disagree": 0}, "on_each_pair's_order": {"agree": 1, "disagree": 0}, "mean_difference": -0.095, "mean_absolute_difference_as_percent_of_the_mean_size": 10.8, "mean_absolute_difference_in_changes_between_members_as_percent_of_their_mean_size": 8.8}, "LAK against r²SCAN": {"on_each_member's_sign": {"agree": 2, "disagree": 0}, "on_each_pair's_order": {"agree": 1, "disagree": 0}, "mean_difference": 0.06, "mean_absolute_difference_as_percent_of_the_mean_size": 6.8, "mean_absolute_difference_in_changes_between_members_as_percent_of_their_mean_size": 7.8}}}]}